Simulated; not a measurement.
{"subject": "Diffusion of one In adatom on Al(110)", "series": ["Adatoms on Al(110), in which the adatom changes", "In adatoms on metals' fcc (110) faces, in which the substrate's metal changes"], "substrate": "The cell has Al₈₄ and one adatom, in 11.28 × 11.97 Å at 90°, and is 24.0 Å high. It was cut from the fcc crystal (a = 3.990 Å in r²SCAN+rVV10), with close-packed rows along x, and its lowest 36 atoms are held. The clean slab was relaxed in each semilocal method, also from one random shake, which found nothing lower by over 0.02 eV. No other reconstruction was tried, whatever the real face does.", "method": {"r²SCAN+rVV10": "Plane-wave PAW in the DFT code, with a cutoff of 450 eV (the middle of a smooth one), 3 × 3 k-points centred on Γ, Gaussian smearing of 0.15 eV extrapolated to zero, and a dipole correction. Sites and saddles were run without spin, unless a test of each found a lower magnetic state. Each site and saddle is converged to 0.03 eV/Å on DFT's own forces, and each saddle's DFT curvature along its path is negative or nearly zero, unless a doubt says otherwise. Forces had an SCF tolerance of 1e-6 eV an atom, which is looser than the default. Each energy had the default, and the program's search for lower electronic states.", "PBEsol": "Converged in the same way at its own lattice constant (+0.6%), with a cutoff of 420 eV. Its points began at r²SCAN+rVV10's, and it had no search of its own for other sites or paths.", "RPBE": "Converged in the same way at its own lattice constant (+1.9%), with a cutoff of 420 eV. Its points began at r²SCAN+rVV10's, and it had no search of its own for other sites or paths.", "search": "The learned potential PET-MAD-S v1.6.0, corrected to this case's 26 r²SCAN+rVV10 points, proposed the structures. From 7 unlike places it found 1 site and traced 2 paths between sites, and 2 exchanges with one surface atom, of which DFT followed the lowest if it came within about 0.6 eV of the hops. Every energy here is DFT's, but which sites a saddle joins, and the stability of each point in other directions, rest on that corrected potential.", "left_out": "The energies have no zero-point or thermal part, and no spin–orbit coupling. The cell is neutral, and the surface has no defects but those named."}, "known_errors": ["Against 87 measured barriers on flat faces, mostly of metals, r²SCAN+rVV10's median error is 26% (0.08 eV), more often too high than too low, which misses our mark of 20%. Between cases that share an adatom or a substrate and differ by over 0.1 eV, it has the right order in 169 of 186 pairs, with a mean error of 47% of the mean difference. The measurements have errors too, and those of different laboratories sometimes differ severalfold. On the 67 that all three have, the median errors are 25% in r²SCAN+rVV10, 26% in PBEsol and 19% in RPBE.", "Against 26 measured adsorption energies of metal atoms, nearly all on metals, r²SCAN+rVV10's median error is 26% (0.53 eV; always guessing the measured median gives 15%), and it binds too strongly in 21. That misses our mark of 10%.", "A harder search from other starts, begun on another potential, was made for 24 random cases of this sort. It changed none of 31 barriers by over 0.03 eV, and 2 more had a value in only one of the searches. Rearranged structures are only met by chance, and it met one over 0.1 eV below the usual search's lowest in 1 of those cases. In one its lowest site was 1.6 eV (20%) higher.", "In 15 random cases on flat metals, two more layers with a finer k-mesh and more vacuum changed barriers by a mean of 0.01 eV (2% of their mean size) and at most 0.03 eV, and adsorption energies by a mean of 0.04 eV (1% or less of their mean size) and at most 0.14 eV. In 1 case the larger cell gave no barrier. In one more the two cells' lowest sites were unlike structures, 2.8 eV apart.", "In 11 random cases on flat metals, a wider cell changed barriers by a mean of 0.01 eV (3% of their mean size) and at most 0.07 eV, and adsorption energies by a mean of 0.04 eV (1% of their mean size) and at most 0.11 eV. In one more the two cells' lowest sites were unlike structures, 1.1 eV apart."], "meanings": "An adsorption energy is from the clean slab and the free atom, and is negative where the atom binds. A barrier for hopping is the highest saddle on the lowest route that was found from the adatom's lowest site to a copy of it, less that site's energy. A structure counts as rearranged, and not as a site, if an atom of the slab has left its place, or if the adatom lies over 2 Å below where it would touch the slab from above (by covalent radii). In an exchange the adatom takes a surface atom's place, and that atom becomes the adatom. Its barrier also counts from the lowest site.", "energies_eV": {"barrier for hopping, in the easiest direction": {"r²SCAN+rVV10": 0.421, "PBEsol": 0.406, "RPBE": 0.341}, "barrier for hopping, in any other direction": {"r²SCAN+rVV10": 0.705, "PBEsol": 0.716, "RPBE": 0.517}, "barrier for exchange with a surface atom": {"r²SCAN+rVV10": 0.613, "PBEsol": 0.553, "RPBE": 0.543}, "adsorption energy": {"r²SCAN+rVV10": -3.079, "PBEsol": -3.159, "RPBE": -2.452}}, "agreement_between_methods": ["The barrier for hopping spans 0.080 eV among these 3 methods, or 21% of their mean size.", "The adsorption energy spans 0.707 eV among these 3 methods, or 24% of their mean size.", "Of the easiest hop and exchange, the easiest hop is lower in r²SCAN+rVV10, PBEsol and RPBE.", "They agree on the sign of each energy that more than one of them gives."], "rates_per_second": {"about": "At 25, 100, 250 and 400 °C, for crossing one copy of that saddle from the site that its barrier counts from, by transition-state theory with no tunnelling or recrossing. Every method takes r²SCAN+rVV10's prefactors, which treat the adatom alone, on a held slab, as a quantum harmonic oscillator. The prefactors haven't been checked against measurements, and an error of 0.1 eV in a barrier changes a rate 49-fold at 25 °C and 5.6-fold at 400 °C.", "hopping, in the easiest direction": {"prefactor": "1.8e12, 1.8e12, 1.8e12, 1.8e12 (from vibrations of 2.0, 2.4 and 2.6 THz at the site, and 2.5 and 2.8 THz across the saddle)", "r²SCAN+rVV10": "1.4e5, 3.8e6, 1.6e8, 1.3e9", "PBEsol": "2.5e5, 6.0e6, 2.2e8, 1.7e9", "RPBE": "3.2e6, 4.5e7, 9.5e8, 5.1e9", "fastest_over_slowest": "23, 12, 5.9, 4"}, "hopping, in any other direction": {"prefactor": "1.7e12, 1.7e12, 1.7e12, 1.7e12 (from vibrations of 2.0, 2.4 and 2.6 THz at the site, and 2.6 and 2.9 THz across the saddle)", "r²SCAN+rVV10": "2.1e0, 5.2e2, 2.8e5, 9.1e6", "PBEsol": "1.4e0, 3.7e2, 2.2e5, 7.6e6", "RPBE": "3.2e3, 1.8e5, 1.8e7, 2.3e8", "fastest_over_slowest": "2.3e3, 4.9e2, 83, 31"}, "exchange with a surface atom": {"prefactor": "1.8e12, 1.8e12, 1.8e12, 1.8e12 (assumed to be that for hopping in the easiest direction, so these rates may be tenfold off or more)", "r²SCAN+rVV10": "8.0e1, 9.6e3, 2.3e6, 4.7e7", "PBEsol": "8.2e2, 6.2e4, 8.6e6, 1.3e8", "RPBE": "1.2e3, 8.5e4, 1.1e7, 1.6e8", "fastest_over_slowest": "15, 8.8, 4.7, 3.3"}}, "routes_in_r²SCAN+rVV10": {"barrier for hopping, in the easiest direction": "The route runs along the close-packed rows. On the corrected potential the route has 1 move, of 2.8 Å, and advances by (-2.8, 0.0) Å.", "barrier for hopping, in any other direction": "The route runs across the close-packed rows. On the corrected potential the route has 1 move, of 4.0 Å, and advances by (0.0, -4.0) Å.", "barrier for exchange with a surface atom": "On the corrected potential the Al atom that is pushed out ends 5.1 Å from where the adatom was, across the close-packed rows."}, "sites_and_saddles_in_r²SCAN+rVV10": {"lowest site": {"place": "a hollow of the trough", "nearest_neighbours_A": "4 Al at 2.91, 1 Al at 3.05", "height_over_the_clean_slab's_outermost_atom_A": 1.72, "most_displaced_atom_of_the_slab": "Al, by 0.13 Å", "adatom's_Bader_charge_e": -0.2, "adatom's_Hirshfeld_moment_muB": 0.0, "change_in_the_work_function_eV": 0.13, "atoms_around_the_adatom_A": "In 0.00 0.00 0.00; Al 1.47 -1.92 -1.63; Al -1.47 1.92 -1.63; Al -1.47 -1.92 -1.63; Al 1.47 1.92 -1.63; Al 0.00 0.00 -3.05; Al 2.86 0.00 -3.07; Al -2.86 0.00 -3.07"}, "saddle of the hop in the easiest direction": {"energy_over_the_lowest_site_eV": 0.421, "place": "a long bridge, in the trough", "nearest_neighbours_A": "2 Al at 2.77", "height_over_the_clean_slab's_outermost_atom_A": 1.84, "most_displaced_atom_of_the_slab": "Al, by 0.12 Å", "adatom's_Bader_charge_e": -0.04, "adatom's_Hirshfeld_moment_muB": 0.0, "change_in_the_work_function_eV": 0.04, "adatom's_rough_share_of_the_motion_along_the_path": 0.94, "atoms_around_the_adatom_A": "In 0.00 0.00 0.00; Al 0.00 -2.10 -1.80; Al 0.00 2.11 -1.80; Al 1.39 0.00 -3.06; Al -1.39 0.00 -3.06; Al -2.85 -1.99 -1.82; Al 2.85 -1.99 -1.83; Al -2.85 2.00 -1.83; Al 2.85 2.01 -1.83"}, "saddle of the hop in another direction": {"energy_over_the_lowest_site_eV": 0.705, "place": "a short bridge, on a row", "nearest_neighbours_A": "2 Al at 2.74", "height_over_the_clean_slab's_outermost_atom_A": 2.27, "most_displaced_atom_of_the_slab": "Al, by 0.26 Å", "adatom's_Bader_charge_e": -0.03, "adatom's_Hirshfeld_moment_muB": 0.0, "change_in_the_work_function_eV": 0.03, "adatom's_rough_share_of_the_motion_along_the_path": 0.98, "atoms_around_the_adatom_A": "In 0.00 0.00 0.00; Al -1.66 0.00 -2.18; Al 1.66 0.00 -2.18; Al 0.00 1.90 -3.41; Al 0.00 -1.90 -3.41; Al -1.42 -3.96 -2.25; Al 1.42 -3.96 -2.25; Al -1.42 3.96 -2.25; Al 1.42 3.96 -2.25"}, "saddle of the exchange": {"energy_over_the_lowest_site_eV": 0.613, "nearest_neighbours_A": "1 Al at 2.85, 2 Al at 2.91, 1 Al at 2.94, 1 Al at 3.27", "height_over_the_clean_slab's_outermost_atom_A": 1.33, "most_displaced_atom_of_the_slab": "Al, by 1.67 Å, with its neighbours 1 Al at 2.66, 1 Al at 2.73, 1 Al at 2.74, 1 In at 2.85, 1 Al at 2.89 Å", "adatom's_Bader_charge_e": -0.16, "adatom's_Hirshfeld_moment_muB": 0.0, "change_in_the_work_function_eV": 0.11, "adatom's_rough_share_of_the_motion_along_the_path": 0.39, "atoms_around_the_adatom_A": "In 0.00 0.00 0.00; Al -1.09 -2.60 -0.42; Al -0.55 2.59 -1.21; Al 2.32 -1.21 -1.27; Al 0.88 0.68 -2.72; Al -1.95 0.61 -2.56; Al 2.29 2.63 -1.31; Al -3.40 -1.43 -1.30; Al 0.80 -3.18 -2.53"}, "end of the exchange": {"nearest_neighbours_A": "1 Al at 2.81, 1 Al at 2.87, 1 Al at 3.01, 1 Al at 3.04, 1 Al at 3.08, 1 Al at 3.09, 1 Al at 3.18, 1 Al at 3.34", "height_over_the_clean_slab's_outermost_atom_A": 0.62, "most_displaced_atom_of_the_slab": "Al, by 2.98 Å, with its neighbours 1 Al at 2.66, 2 Al at 2.73, 1 Al at 2.77, 1 In at 2.81 Å", "place": "in the place of the atom that it pushed out", "adatom's_Bader_charge_e": -0.17, "adatom's_Hirshfeld_moment_muB": 0.0, "change_in_the_work_function_eV": 0.13, "atoms_around_the_adatom_A": "In 0.00 0.00 0.00; Al -1.67 -2.10 0.83; Al 2.80 -0.03 -0.63; Al -1.53 1.88 -1.77; Al 1.31 1.97 -1.91; Al -3.04 -0.14 -0.50; Al 1.32 -1.98 -1.96; Al -1.53 -2.00 -1.94; Al -0.12 -0.02 -3.34; Al -0.09 -3.89 -0.50; Al -0.11 3.96 -0.61"}}, "clean_surface": {"work_function_eV": {"r²SCAN+rVV10": 4.03, "PBEsol": 4.01, "RPBE": 3.91}}, "free_atom": {"moment_muB": {"r²SCAN+rVV10": 1.0, "PBEsol": 1.0, "RPBE": 1.0}}, "run_times": ["r²SCAN+rVV10 relaxation of a bulk metal in the DFT code (1 atoms): 7 s on 8 vCPUs (AMD EPYC).", "r²SCAN+rVV10 relaxation of a clean slab (84 atoms): 137 s on 16 vCPUs (AMD EPYC).", "search for sites and paths on the learned potential PET-MAD-S v1.6.0 (85 atoms): 117 s on 8 vCPUs (Intel Xeon).", "r²SCAN+rVV10 single points that steer the search in the DFT code, 4 runs (85 atoms): 11 to 13 s each on one H100.", "search for sites and paths on the learned potential PET-MAD-S v1.6.0, corrected to the DFT points so far, 3 runs (85 atoms): 263 to 468 s each on 8 vCPUs (AMD EPYC, Intel Xeon).", "r²SCAN+rVV10 points that settle a minimum, and its search for lower states, in the DFT code, 2 runs (85 atoms): 25 to 35 s each on one H100.", "r²SCAN+rVV10 points that settle a saddle, and its search for lower states, in the DFT code, 4 runs (85 atoms): 28 to 58 s each on one H100.", "r²SCAN+rVV10 single point of a clean slab, with the search for lower states, in the DFT code (84 atoms): 140 s on 16 vCPUs (AMD EPYC).", "r²SCAN+rVV10 states of a free atom in the DFT code (1 atoms): 169 s on 8 vCPUs (AMD EPYC).", "r²SCAN+rVV10 single points for the adatom's vibrations in the DFT code, 3 runs (85 atoms): 15 to 26 s each on one H100.", "PBEsol relaxation of a bulk metal in the DFT code (1 atoms): 5 s on 8 vCPUs (AMD EPYC).", "PBEsol relaxation of a clean slab, 2 runs (84 atoms): 12 to 55 s each on 16 vCPUs (AMD EPYC).", "PBEsol single point of a clean slab, with the search for lower states, in the DFT code (84 atoms): 99 s on 16 vCPUs (AMD EPYC).", "PBEsol states of a free atom in the DFT code (1 atoms): 49 s on 8 vCPUs (AMD EPYC).", "PBEsol points that settle a minimum, and its search for lower states, in the DFT code (85 atoms): 31 s on one H100.", "PBEsol points that settle a saddle, and its search for lower states, in the DFT code, 3 runs (85 atoms): 25 to 32 s each on one H100.", "RPBE relaxation of a bulk metal in the DFT code (1 atoms): 6 s on 8 vCPUs (AMD EPYC).", "RPBE relaxation of a clean slab, 2 runs (84 atoms): 13 to 66 s each on 16 vCPUs (AMD EPYC).", "RPBE single point of a clean slab, with the search for lower states, in the DFT code (84 atoms): 122 s on 16 vCPUs (AMD EPYC).", "RPBE states of a free atom in the DFT code (1 atoms): 86 s on 8 vCPUs (AMD EPYC).", "RPBE points that settle a minimum, and its search for lower states, in the DFT code (85 atoms): 23 s on one H100.", "RPBE points that settle a saddle, and its search for lower states, in the DFT code, 3 runs (85 atoms): 33 to 34 s each on one H100."]}